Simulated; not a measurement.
{"formula": "Ba5Si2As", "space_group": "I4/mcm", "property": "vacancy", "of": {"defect": "Si vacancy", "charge": 0}, "method": {"name": "r²SCAN supercell, relaxed in a fixed cell", "program": "dft", "known_error": "In 25 pure metals the vacancy's energy was 0.3 eV from the measured one on average and up to 1.1 eV off; no alloy or metallic compound was checked, and of magnetic compounds only two oxides, whose O vacancies were 0.3 and 0.9 eV too high."}, "notes": ["It is in a ferromagnetic supercell of 64 atoms that repeats every 12.2 Å.", "In the compound the chemical potential of Si is at most its element's, and wherever it is lower, the vacancy costs less by as much.", "The remaining notes are on the crystal's structure and ground state.", "r²SCAN can give a metal moments that are too large, or that the real one lacks, and can choose the wrong order."], "caution": "Some of these results are doubtful; see the notes after them.", "values": {"formation_energy_with_its_atom_put_in_its_element_eV": 2.05, "the_same_with_no_atom_moved_eV": 2.27, "element_as": "Si (space group Fd-3m)", "change_of_net_moment_muB": 1.4}, "structure": {"cell": {"a": 8.606, "c": 15.913}, "sites": [["Ba", "4c", 0, 0, 0], ["Ba", "16l", 0.1778, 0.6778, 0.1443], ["Si", "8h", 0.3977, 0.8977, 0], ["As", "4a", 0, 0, 0.25]], "relaxed_in": "r²SCAN", "starting_structure": "a calculated one from the Alexandria database"}, "ground_state": {"method": "r²SCAN", "program": "dft", "energy_above_hull_meV_per_atom": 22, "magnetic_order": "ferromagnetic", "kind_of_order_is_decided_in_this_method": false}, "notes_on_the_results": {"notes": ["Another defect let the crystal relax to a form that is 6 meV per atom lower, so the crystal is unstable at 0 K, and these numbers are for the undistorted form.", "The energy with no atom moved is rough, since it adds the gain by relaxing as found on the relaxation's coarser k-points.", "Relaxing moves the nearest atom, Si, by 0.24 Å outwards.", "The final run's finer k-points raised the vacancy's energy by 0.09 eV, which is included. A learned potential (PET-OMat) finds the crystal itself ready to distort, which may be its own error, so DFT started from the undistorted crystal. Other minima weren't looked for, and one may be lower.", "The remaining notes are on the crystal's structure and ground state.", "The magnetic order is undecided, since a rougher run with opposed spins, which are slight within the atomic spheres, ended near or below parallel spins and wasn't followed up."]}, "run_times": {"this_property": ["The learned potential PET-OMat, relaxations of a supercell with a vacancy (63 atoms, 1 defect position): 31 s on 16 vCPUs (Intel Xeon).", "r²SCAN relaxation in a fixed cell, 2 runs (4 k-points, spin-polarised, 5 steps): 52 s (63 atoms) and 66 s (64 atoms) on 16 vCPUs.", "r²SCAN single point, 5 runs (spin-polarised): from 12 s (16 atoms, 108 k-points) to 3.3 min (63 atoms, 3×3×3 k-mesh) on 16 vCPUs, summing to 5.3 min.", "r²SCAN single point (16 atoms, 16 k-points, spin-polarised): 12 s on 4 vCPUs (AMD EPYC).", "Together these used 2.1 vCPU-hours.", "Its runs, timed or not, include those on the perfect crystal, but not any shared ones behind its element's energy."]}}